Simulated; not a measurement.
{"formula": "CrRh3Se4", "space_group": "P-43m", "property": "relaxed structure and formation energy", "method": {"name": "r²SCAN", "program": "dft", "known_error": "On magnetic metals in our tests, it missed measured formation enthalpies by 0.08 eV per atom and volumes by 2% on average. Its competing phases and elements may have used any of our builds. Put on one zero, their energies agreed within 0.13 meV per atom in nine of ten, but about one magnetic run in fifty ended in another state."}, "notes": ["A learned potential took the relaxation's first steps, and DFT finished it. No distortion of lower symmetry was looked for, except any that an order of spins or orbitals brings, so the crystal may be unstable against one.", "The hull is built from a list of measured and predicted phases of these elements, in the same method. Most of those were relaxed by a learned potential and then loosely by DFT, which in a few left the potential's cell as it was.", "In our tests the cohesive energies of 22 transition metals missed by 0.4 eV per atom on average, and a compound carries its elements' errors in proportion.", "The states at the Fermi level are averaged over about 0.1 eV.", "Our list of phases has no other structure of this formula, so none was compared.", "Without a U, r²SCAN can turn an insulating sulfide or selenide with moments into a metal, as r²SCAN did GaV₄S₈ in our tests, though most such metals had no gap in HSE06 either.", "r²SCAN can give a metal moments that are too large, or that the real one lacks, and can choose the wrong order."], "caution": "Some of these results are doubtful; see the notes after them.", "values": {"formation_energy_eV_per_atom": -0.332, "energy_above_hull_meV_per_atom": 199, "cohesive_energy_eV_per_atom": 4.07, "band_gap_eV": 0.0, "states_at_fermi_level_per_eV_per_atom": 0.45, "unenhanced_sommerfeld_coefficient_mJ_per_K2_per_mol_of_atoms": 1.06, "density_g_per_cm3": 6.42, "volume_Å3_per_atom": 21.86, "magnetic_order": "antiferromagnetic", "kind_of_order_is_decided_in_this_method": false, "net_moment_μB_per_formula_unit": 0.0, "dimensions_of_bonding": 3, "is_polar": false, "nearest_neighbours_Å": {"Cr–Se": 2.38, "Rh–Se": 2.41}, "neighbours": {"Cr": "4 Se at 2.38 Å and 6 Rh at 2.80 Å [CrSe₄ tetrahedron]", "Rh": "4 Se at 2.41 Å and 2 Cr at 2.80 Å [RhSe₄ tetrahedron]", "Se": "1 Cr at 2.38 Å and 3 Rh at 2.41 Å"}, "shortest_distances_of_other_pairs_Å": {"Rh–Rh": 3.95}, "lowest_mixture_of_other_formulas": [{"formula": "Rh3Se4", "space_group": "C2/m", "share_of_atoms": 0.547, "formation_energy_eV_per_atom": -0.495, "structure_is_by_analogy": true}, {"formula": "Cr2Se3", "space_group": "R-3", "share_of_atoms": 0.312, "formation_energy_eV_per_atom": -0.834, "structure_is_from": "the Materials Project"}, {"formula": "Rh", "share_of_atoms": 0.141}], "energy_above_that_mixture_meV_per_atom": 199}, "structure": {"cell": {"a": 5.592}, "sites": [["Cr", "1a", 0, 0, 0], ["Rh", "3d", 0.5, 0, 0], ["Se", "4e", 0.2457, 0.2457, 0.2457]], "relaxed_in": "r²SCAN", "before_relaxation": {"source": "a calculated one from the Alexandria database", "space_group": "P-43m", "cell": {"a": 5.685}, "sites": [["Cr", "1a", 0, 0, 0], ["Rh", "3d", 0.5, 0, 0], ["Se", "4e", 0.2389, 0.2389, 0.2389]]}}, "notes_on_the_results": {"notes": ["Through its 4 Se, Cr shares edges with 6 Rh. Through its 4 Se, Rh shares edges with 2 Cr, and corners with 8 Rh (Rh–Se–Rh 110°).", "The formation energy is relative to antiferromagnetic bcc Cr, fcc Rh and trigonal Se.", "The magnetic order is undecided, since the lowest states are too close to rank with confidence."]}, "run_times": {"relaxation_and_ground_state": ["The learned potential PET-OMat, first guess at the structure, which DFT may not use (8 atoms): 10 s on 4 vCPUs (AMD EPYC).", "r²SCAN single point, 18 runs: from 7 s (8 atoms, 256 k-points, light settings) to 48 s (16 atoms, 128 k-points, spin-polarised, light settings) on 4 vCPUs (AMD EPYC), summing to 6.9 min.", "r²SCAN single point, 4 runs (spin-polarised): from 16 s (16 atoms, 128 k-points, light settings) to 47 s (32 atoms, 64 k-points, light settings) on 16 vCPUs (AMD EPYC), summing to 1.9 min.", "r²SCAN relaxation, 4 runs (spin-polarised): from 16 s (8 atoms, 256 k-points, 7 steps) to 58 s (16 atoms, 144 k-points, 8 steps) on 16 vCPUs (AMD EPYC), summing to 2.5 min.", "r²SCAN relaxation (8 atoms, 256 k-points, 5 steps): 18 s on 4 vCPUs (AMD EPYC).", "r²SCAN single point (8 atoms, 256 k-points, spin-polarised, light settings): 45 s on 4 vCPUs (AMD EPYC).", "r²SCAN single point with band energies (16 atoms, 432 k-points, bands at 72 k-points, spin-polarised): 71 s on 16 vCPUs (AMD EPYC).", "Together these used 2.0 vCPU-hours."]}}